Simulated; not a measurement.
{"formula": "NiIr4Ga3", "space_group": "I4/mmm", "property": "a calculation that gave no result", "of": {"calculation": "a Mössbauer calculation", "settings": {"element": "Ir"}}, "method": {"name": "a Mössbauer calculation, for the crystal as relaxed in r²SCAN", "program": "dft"}, "notes": ["The remaining notes are on the crystal's structure and ground state.", "r²SCAN can give a metal moments that are too large, or that the real one lacks, and can choose the wrong order."], "caution": "The crystal's structure or ground state is in some doubt; see the notes after the results.", "structure": {"cell": {"a": 4.25, "c": 11.971}, "sites": [["Ni", "2a", 0, 0, 0], ["Ir", "8g", 0, 0.5, 0.1249], ["Ga", "2b", 0, 0, 0.5], ["Ga", "4e", 0, 0, 0.2464]], "relaxed_in": "r²SCAN", "starting_structure": "a calculated one from the Alexandria database"}, "ground_state": {"method": "r²SCAN", "program": "dft", "energy_above_hull_meV_per_atom": 4, "magnetic_order": "ferromagnetic", "kind_of_order_is_decided_in_this_method": false}, "notes_on_the_results": {"notes": ["It was stopped before it finished.", "The remaining notes are on the crystal's structure and ground state.", "The magnetic order is undecided, since an order that lay near or below parallel spins in rougher runs has no final run on this structure.", "A distortion to a lower symmetry shifts atoms by up to 0.02 Å, which is averaged out in the structure that is given."]}, "run_times": {"this_calculation": ["r²SCAN single point with electric field gradients (32 atoms, 120 k-points, spin-polarised, 800 eV cutoff): 22 min on 16 vCPUs (AMD EPYC).", "r²SCAN single point with electric field gradients, with its SCF unconverged, 2 runs (32 atoms, 288 k-points, spin-polarised, 800 eV cutoff): 95 min to 2.5 h each on 32 vCPUs (AMD EPYC).", "r²SCAN single point with electric field gradients, out of memory (32 atoms, 288 k-points, spin-polarised, 800 eV cutoff): 2 s on 32 vCPUs (AMD EPYC).", "Together these used 137 vCPU-hours."]}}